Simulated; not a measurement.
{"property": "hyperfine couplings of a paramagnetic defect, as ESR and ENDOR would see them", "host": "rutile SnO₂", "formula": "SnO2", "defect": "C on a site of O", "symbol": "C_O", "charge": 3, "spin_S": "1/2", "method": "Every coupling is calculated by DFT, and not measured, in the plane-wave PAW program VASP 6.6.1 (a patched build), with the tensors as in Szász, Hornos, Marsman and Gali (Phys. Rev. B 88, 075202). Each is under its method's name: the screened hybrid HSE06; DD-PBE0, an unscreened hybrid with a share of 1/ε∞ = 0.243 of exact exchange (with ε∞ from r²SCAN in our DFT code); the meta-GGA r²SCAN; or the GGA PBEsol. With less exact exchange a trapped carrier tends to spread further. The cell has 120 sites, on r²SCAN's lattice from our DFT code, with one mean-value k-point, a cutoff of 400 eV and the PAW files C, O and Sn_d_GW. The starting structure and the spin came from an earlier search over sites, shapes and spins, in r²SCAN and HSE06 in our DFT code. HSE06 relaxed it at that spin, aiming at forces under 0.05 eV/Å. Each method was then made self-consistent at that one structure and spin, from HSE06's orbitals. To show the one k-point's error, which is probably smaller in the hybrids, PBEsol was also run on a 2×2×2 Monkhorst–Pack mesh. The contact term includes VASP's perturbative term for the core's polarisation at C and O, which VASP finds with a GGA's potential in every method. It leaves out the frozen core's polarisation at Sn. The calculation is scalar-relativistic, with no spin–orbit coupling, and so has no g shift and no orbital term. It has no vibrations either. Nuclear spins, moments and abundances are from EasySpin's table, after Stone (IAEA INDC(NDS)-0658 and 0650).", "lab_check": "For nuclei other than transition-metal guests' own, the method passed its check against 73 measured couplings of 45 centres: HSE06's median error in a coupling's size was 7%, with 65 within 30%. DD-PBE0's was 7%, r²SCAN's 10% and PBEsol's 19%. HSE06's median error in 16 measured quadrupole couplings' sizes was 8%, and 58 of 71 centres had the point group of their source's model. Signs weren't checked, and many of the measured values were read from abstracts or from others' tables. Another 8 measured centres have no finished calculation.", "known_error": "In tests in HSE06 on a few centres, the largest coupling of the atom with the most spin changed by up to 7% in a cell twice as large (5 centres, in SiC, AlN, Si₃N₄ and HfO₂), by up to 3% with a higher cutoff and finer grids (9 centres), and by under 1% when relaxed further (10). In the first two of those tests, weaker couplings changed by up to 11% and 6%. All of those were at the Γ point. For five more centres in smaller cells of InGaZnO₄, In₂O₃ and ZnO, three of them at a mean-value point, the higher cutoff and finer grids changed none by over 4%. In narrower gaps the spin reaches further, and the errors are larger: for Se⁺ in Si, in PBEsol, 512 sites on a mesh changed the nearest Si's coupling by about 20%, and a weaker one by over a factor of two. Each PAW file was tested on a few small radicals or free ions, against all-electron X2C in PySCF in the same functional, with the coupling's operator by our own code. Each isotope below has VASP's error in a for the worst test with s-like spin, and for the worst with pure p or d spin, whose a comes from polarisation alone, where there was such a test. Those errors are percentages of the all-electron HSE06 value, and a positive one lies on the side away from zero. With p or d spin, much of r²SCAN's and PBEsol's difference from HSE06 in a is this error in the core's treatment, so b and the atoms' spins compare the functionals more fairly. The field gradients weren't tested in that way. Quadrupole couplings of B, Zn, Ga, Ge and In may be somewhat off. Searching 61 defects again, with three times the random moves, found a lower state at 7 of their 183 stable charges (4%).", "definitions": "Couplings are for H = S·A·I, with the state's whole spin S, and include the sign of the isotope's magnetic moment. The isotropic part a is the contact term. The axial part b is half of the dipolar principal value of largest size, so an axial tensor has a + 2b along its axis and a − b across it. At g = 2, 28.0 MHz splits a line by 1 mT. Vzz is the electric field gradient's principal value of largest size, and η is |Vxx − Vyy|/|Vzz|. In the methods other than HSE06, b and Vzz are from the principal values whose axes lie nearest to HSE06's. An atom's spin is the net spin, in electrons, of all the space that is nearer to it than to any other atom, so a vacancy's is shared among its neighbours. The parts by angular momentum are those within its PAW sphere, which misses much of a diffuse orbital and can take in some of a neighbour's. Places are in Å from the defect's middle. They and the axes are in the Cartesian frame of the primitive cell below. A small v is a vacancy.", "notes": ["In the search this charge was never the lowest, at any Fermi level in the gap, so it would be seen only out of equilibrium, as after light or irradiation.", "The search met a lower state, at this charge or another, in which the host had rearranged further or another defect had formed. That state wasn't taken as a start."], "structure_in_HSE06": {"in_words": "One C lies between the sites, with 2 O at 1.37 to 1.38 Å and 1 Sn at 2.18 Å. A 3-fold site of O is empty, 1.78 Å from the C.", "atoms_as_element_x_y_z_spin": ["C -0.80 -0.15 -0.36 0.49", "O -1.50 0.39 -1.41 0.15", "O -1.57 -1.19 0.13 0.05", "Sn 1.74 -0.82 -1.35 0.04", "Sn -0.68 1.84 0.52 0.07", "Sn 1.86 -0.87 2.12 0.00", "O 2.54 -1.58 0.36 0.01", "O 0.40 -2.34 -1.30 0.05", "Sn -3.22 -0.85 -1.35 0.00", "O -1.65 0.79 2.08 0.06", "O 3.08 0.72 -1.21 0.01", "O 0.31 -2.17 1.93 0.00", "O 3.10 0.71 1.95 0.00", "O 0.25 2.48 -1.20 0.01"]}, "spin_on_all_atoms_by_element": {"HSE06": {"C": 0.49, "O": 0.38, "Sn": 0.13}, "DD-PBE0": {"C": 0.49, "O": 0.38, "Sn": 0.13}, "r²SCAN": {"C": 0.49, "O": 0.39, "Sn": 0.13}, "PBEsol": {"C": 0.41, "O": 0.44, "Sn": 0.15}, "PBEsol on the mesh": {"C": 0.41, "O": 0.44, "Sn": 0.15}}, "isotopes": {"¹³C": {"I": "1/2", "γ/2π_MHz/T": 10.708, "natural_abundance_percent": 1.07, "tests_on_radicals": {"with s-like spin": {"all_electron_a_in_HSE06_MHz": 288, "VASP's_error_percent": {"HSE06": 1, "r²SCAN": 9, "PBEsol": 5}}, "with pure p spin": {"all_electron_a_in_HSE06_MHz": 83.2, "VASP's_error_percent": {"HSE06": 5, "r²SCAN": 40, "PBEsol": 19}}, "VASP's_error_in_b_in_HSE06_percent": 3}}, "¹¹⁹Sn": {"I": "1/2", "γ/2π_MHz/T": -15.966, "natural_abundance_percent": 8.59, "tests_on_radicals": {"with s-like spin": {"all_electron_a_in_HSE06_MHz": -4108, "VASP's_error_percent": {"HSE06": -2, "r²SCAN": -3, "PBEsol": 4}}, "with pure p spin": {"all_electron_a_in_HSE06_MHz": -1134, "VASP's_error_percent": {"HSE06": -9, "r²SCAN": -22, "PBEsol": 8}}, "VASP's_error_in_b_in_HSE06_percent": 0}}, "¹⁷O": {"I": "5/2", "γ/2π_MHz/T": -5.774, "Q_barn": -0.0256, "natural_abundance_percent": 0.038, "tests_on_radicals": {"with s-like spin": {"all_electron_a_in_HSE06_MHz": -275, "VASP's_error_percent": {"HSE06": 3, "r²SCAN": 15, "PBEsol": 6}}, "with pure p spin": {"all_electron_a_in_HSE06_MHz": -58.8, "VASP's_error_percent": {"HSE06": 5, "r²SCAN": 69, "PBEsol": 19}}, "VASP's_error_in_b_in_HSE06_percent": 2}}}, "about_the_shells": "No symmetry was imposed on the runs. The approximate point group has those of the crystal's operations that keep the nearby atoms within 0.07 Å (0.2 Å in a flexible network, if its bonds match), and the main spins and their couplings within 15%, in HSE06 or on a mesh if one was run. Spins and tensors are averaged over it, since the supercell and its k-point often have less symmetry than the defect. Where they split like nuclei by more than that, the group found is too low. A shell is the nuclei of one element that lie about as far from the defect's middle and whose principal values match within about 5% of the largest, by symmetry or by chance. Its values are their mean, and its place, neighbours and axis are those of one of them. Only the defect's own atoms, those with the most spin and the most strongly coupled are given, and none that lies nearly as close to the defect's image in the next cell. The values are for one frozen structure, whose spin can be gathered on fewer atoms than ESR finds. A real centre that hops or tunnels between like distortions shows their average, and one on another of the host's sites may differ.", "approximate_point_group": "C1", "shells": [{"nucleus": "¹³C", "count": 1, "role": "the defect's own and the one with the most spin in HSE06", "place_Å": "-0.80 -0.15 -0.36", "neighbours": "2 O at 1.37 to 1.38 Å and 1 Sn at 2.18 Å", "spin_on_each_atom": {"HSE06": 0.491, "DD-PBE0": 0.49, "r²SCAN": 0.486, "PBEsol": 0.409, "PBEsol on the mesh": 0.406}, "spin_in_its_sphere_in_HSE06": {"s": 0.023, "p": 0.257}, "isotropic_a_MHz": {"HSE06": 101, "DD-PBE0": 101, "r²SCAN": 146, "PBEsol": 72.3, "PBEsol on the mesh": 73.3}, "core's_part_of_a_in_HSE06_MHz": -57.5, "axial_b_MHz": {"HSE06": 51.9, "DD-PBE0": 51.9, "r²SCAN": 53.9, "PBEsol": 41.9, "PBEsol on the mesh": 41.5}, "principal_values_in_HSE06_MHz": [205, 50.3, 48.1], "axis_of_b_in_HSE06": "0.63 -0.57 -0.53"}, {"nucleus": "¹¹⁹Sn", "count": 1, "place_Å": "-0.68 1.84 0.52", "from_the_nearest_atom_with_the_most_spin_Å": 2.18, "neighbours": "4 O at 1.96 to 2.12 Å and 1 C at 2.18 Å", "spin_on_each_atom": {"HSE06": 0.068, "DD-PBE0": 0.068, "r²SCAN": 0.065, "PBEsol": 0.067, "PBEsol on the mesh": 0.069}, "spin_in_its_sphere_in_HSE06": {"s": 0.055, "p": 0.037, "d": 0.012, "f": 0.003}, "isotropic_a_MHz": {"HSE06": -2644, "DD-PBE0": -2633, "r²SCAN": -2830, "PBEsol": -2809, "PBEsol on the mesh": -2946}, "axial_b_MHz": {"HSE06": -82.6, "DD-PBE0": -82.5, "r²SCAN": -75.4, "PBEsol": -70.6, "PBEsol on the mesh": -68.7}, "principal_values_in_HSE06_MHz": [-2809, -2563, -2558], "axis_of_b_in_HSE06": "0.06 0.94 0.35"}, {"nucleus": "¹¹⁹Sn", "count": 1, "place_Å": "1.74 -0.82 -1.35", "from_the_nearest_atom_with_the_most_spin_Å": 2.81, "neighbours": "5 O at 2.00 to 2.04 Å", "spin_on_each_atom": {"HSE06": 0.045, "DD-PBE0": 0.045, "r²SCAN": 0.046, "PBEsol": 0.055, "PBEsol on the mesh": 0.055}, "spin_in_its_sphere_in_HSE06": {"s": 0.008, "p": 0.013, "d": 0.012, "f": 0.002}, "isotropic_a_MHz": {"HSE06": -332, "DD-PBE0": -336, "r²SCAN": -466, "PBEsol": -839, "PBEsol on the mesh": -789}, "axial_b_MHz": {"HSE06": -36.7, "DD-PBE0": -36.7, "r²SCAN": -36.1, "PBEsol": -40.3, "PBEsol on the mesh": -40.1}, "principal_values_in_HSE06_MHz": [-405, -296, -294], "axis_of_b_in_HSE06": "0.66 -0.47 -0.59"}, {"nucleus": "¹¹⁹Sn", "count": 1, "place_Å": "-0.49 -3.21 0.33", "from_the_nearest_atom_with_the_most_spin_Å": 3.16, "neighbours": "6 O at 1.98 to 2.29 Å", "spin_on_each_atom": {"HSE06": 0.004, "DD-PBE0": 0.004, "r²SCAN": 0.005, "PBEsol": 0.004, "PBEsol on the mesh": 0.005}, "spin_in_its_sphere_in_HSE06": {"s": 0.002, "p": 0.002, "d": 0.002}, "isotropic_a_MHz": {"HSE06": -106, "DD-PBE0": -108, "r²SCAN": -129, "PBEsol": -95.2, "PBEsol on the mesh": -98.2}, "axial_b_MHz": {"HSE06": -6.73, "DD-PBE0": -6.77, "r²SCAN": -6.89, "PBEsol": -6.88, "PBEsol on the mesh": -7.04}, "principal_values_in_HSE06_MHz": [-120, -100, -99.1], "axis_of_b_in_HSE06": "-0.57 0.82 -0.01"}, {"nucleus": "¹⁷O", "count": 1, "place_Å": "-1.50 0.39 -1.41", "from_the_nearest_atom_with_the_most_spin_Å": 1.37, "neighbours": "1 C at 1.37 Å and 2 Sn at 2.12 to 2.17 Å", "spin_on_each_atom": {"HSE06": 0.153, "DD-PBE0": 0.153, "r²SCAN": 0.15, "PBEsol": 0.154, "PBEsol on the mesh": 0.153}, "spin_in_its_sphere_in_HSE06": {"s": 0.003, "p": 0.125}, "isotropic_a_MHz": {"HSE06": -20.1, "DD-PBE0": -19.6, "r²SCAN": -29.2, "PBEsol": -8.34, "PBEsol on the mesh": -8.57}, "core's_part_of_a_in_HSE06_MHz": 23.1, "axial_b_MHz": {"HSE06": -28.1, "DD-PBE0": -28.2, "r²SCAN": -26.9, "PBEsol": -26.6, "PBEsol on the mesh": -26.4}, "principal_values_in_HSE06_MHz": [-76.4, 8.72, 7.35], "axis_of_b_in_HSE06": "-0.41 0.66 0.62", "quadrupole_coupling_eQVzz/h_MHz": {"HSE06": -6.94, "DD-PBE0": -6.95, "r²SCAN": -6.98, "PBEsol": -6.45, "PBEsol on the mesh": -6.43}, "η_in_HSE06": 0.59}, {"nucleus": "¹⁷O", "count": 1, "place_Å": "-1.65 0.79 2.08", "from_the_nearest_atom_with_the_most_spin_Å": 2.75, "neighbours": "3 Sn at 2.03 to 2.12 Å", "spin_on_each_atom": {"HSE06": 0.056, "DD-PBE0": 0.056, "r²SCAN": 0.058, "PBEsol": 0.062, "PBEsol on the mesh": 0.061}, "spin_in_its_sphere_in_HSE06": {"s": 0.003, "p": 0.046}, "isotropic_a_MHz": {"HSE06": -25.6, "DD-PBE0": -25.4, "r²SCAN": -27.3, "PBEsol": -20.0, "PBEsol on the mesh": -21.9}, "core's_part_of_a_in_HSE06_MHz": 7.53, "axial_b_MHz": {"HSE06": -9.37, "DD-PBE0": -9.39, "r²SCAN": -9.78, "PBEsol": -9.94, "PBEsol on the mesh": -9.71}, "principal_values_in_HSE06_MHz": [-44.3, -16.4, -16.0], "axis_of_b_in_HSE06": "-0.53 -0.25 0.81", "quadrupole_coupling_eQVzz/h_MHz": {"HSE06": 6.43, "DD-PBE0": 6.41, "r²SCAN": 6.19, "PBEsol": 6.29, "PBEsol on the mesh": 6.27}, "η_in_HSE06": 0.47}, {"nucleus": "¹⁷O", "count": 1, "place_Å": "0.40 -2.34 -1.30", "from_the_nearest_atom_with_the_most_spin_Å": 2.67, "neighbours": "3 Sn at 2.04 to 2.06 Å", "spin_on_each_atom": {"HSE06": 0.05, "DD-PBE0": 0.05, "r²SCAN": 0.053, "PBEsol": 0.057, "PBEsol on the mesh": 0.056}, "spin_in_its_sphere_in_HSE06": {"s": 0.003, "p": 0.039}, "isotropic_a_MHz": {"HSE06": -20.0, "DD-PBE0": -19.9, "r²SCAN": -22.7, "PBEsol": -20.8, "PBEsol on the mesh": -20.2}, "core's_part_of_a_in_HSE06_MHz": 6.58, "axial_b_MHz": {"HSE06": -8.48, "DD-PBE0": -8.5, "r²SCAN": -9.01, "PBEsol": -8.86, "PBEsol on the mesh": -8.74}, "principal_values_in_HSE06_MHz": [-36.9, -11.8, -11.2], "axis_of_b_in_HSE06": "0.05 1.00 0.08", "quadrupole_coupling_eQVzz/h_MHz": {"HSE06": 6.73, "DD-PBE0": 6.71, "r²SCAN": 6.46, "PBEsol": 6.43, "PBEsol on the mesh": 6.4}, "η_in_HSE06": 0.15}, {"nucleus": "¹⁷O", "count": 1, "place_Å": "-1.57 -1.19 0.13", "from_the_nearest_atom_with_the_most_spin_Å": 1.38, "neighbours": "1 C at 1.38 Å and 2 Sn at 2.25 to 2.29 Å", "spin_on_each_atom": {"HSE06": 0.048, "DD-PBE0": 0.048, "r²SCAN": 0.044, "PBEsol": 0.046, "PBEsol on the mesh": 0.047}, "spin_in_its_sphere_in_HSE06": {"s": 0.001, "p": 0.027}, "isotropic_a_MHz": {"HSE06": -4.03, "DD-PBE0": -3.91, "r²SCAN": -9.83, "PBEsol": -1.39, "PBEsol on the mesh": -1.31}, "core's_part_of_a_in_HSE06_MHz": 5.36, "axial_b_MHz": {"HSE06": -8.42, "DD-PBE0": -8.42, "r²SCAN": -7.56, "PBEsol": -7.33, "PBEsol on the mesh": -7.57}, "principal_values_in_HSE06_MHz": [-20.9, 4.79, 4.0], "axis_of_b_in_HSE06": "0.64 -0.53 -0.55", "quadrupole_coupling_eQVzz/h_MHz": {"HSE06": -7.78, "DD-PBE0": -7.78, "r²SCAN": -7.76, "PBEsol": -7.21, "PBEsol on the mesh": -7.22}, "η_in_HSE06": 0.23}], "agreement_between_methods": {"about": "Each is against HSE06. The overlap is 1 − Σ|s − s′|/Σ(|s| + |s′|) over all atoms, and is 1 where their spins are the same. The counts and the mean are over the shells above that have a principal value of 5 MHz or more in HSE06, and the mean is of the changes' sizes, in the principal value whose axis lies nearest to that of HSE06's largest. DD-PBE0 has nearly HSE06's share of exact exchange in this host, so their agreement is little test.", "DD-PBE0": {"overlap_of_the_atoms'_spins": 1.0, "shells_with_the_same_sign_of_a": "8 of 8", "same_strongest_shell": true, "mean_change_in_the_largest_principal_value_percent": 1}, "r²SCAN": {"overlap_of_the_atoms'_spins": 0.98, "shells_with_the_same_sign_of_a": "8 of 8", "same_strongest_shell": true, "mean_change_in_the_largest_principal_value_percent": 16}, "PBEsol": {"overlap_of_the_atoms'_spins": 0.92, "shells_with_the_same_sign_of_a": "8 of 8", "same_strongest_shell": true, "mean_change_in_the_largest_principal_value_percent": 28}}, "host_crystal": {"space_group": "P4_2/mnm", "primitive_cell_Å": ["0.0000 0.0000 3.2007", "4.7596 0.0000 0.0000", "0.0000 4.7596 0.0000"], "supercell_matrix": [[-2, 2, -1], [2, -1, -2], [-2, -2, 1]], "nearest_image_Å": 12.4}, "run_times": ["a rough start in PBEsol or PBEsol+U, an HSE06 relaxation, and the couplings in HSE06 and then in the three other methods, and in PBEsol on a mesh, in VASP (120 atoms): 19,606 s on 16 vCPUs (AMD EPYC)."]}